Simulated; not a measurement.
{"formula": "Na3Y3US8", "space_group": "R-3m", "property": "orbital make-up of the electronic states", "method": {"name": "r²SCAN, with Löwdin's projections of the states", "program": "our DFT code", "known_error": "In our tests on 61 crystals, our DFT code and VASP agreed within 0.05 eV on a centre and 1 point on a share nine times in ten, but another choice of orbitals often changes a share by 10 to 60% of itself, and typically moves a centre by 0.1 eV, or by 0.3 for an early metal's d and 0.7 for a metal's p."}, "notes": ["Our DFT code projects the states on free atoms' orbitals, made orthogonal by Löwdin's method, and our own script averages over energy, so counts and shares are approximate.", "A shell's centre is the mean energy of the middle 80% of its filled states, over all its element's atoms, and its marks are the means around their 10% and 90% points. Its count includes its share of the bonds, so a formally empty shell has one too.", "In reality the 5f states of U are much changed by spin–orbit coupling and by correlation, which are left out, so their figures are only a rough guide.", "The shares of the highest filled and the lowest empty state are means over any states that are degenerate with them. Those within 0.3 eV can differ, since a flatter band nearby can outweigh that state.", "The rest of the states lies in shells that aren't named, such as most elements' outer s, or in no orbital, as between the atoms. Most metals' empty p shells aren't projected on, so their neighbours' counts and shares take in part of that weight.", "The d shells of Y and U are wide enough to take in part of the neighbours' states, so their weight in the filled states can be too high.", "The remaining notes are on the crystal's structure and ground state.", "A partly filled 5f shell has several states in r²SCAN, and a calculation can end in one that is up to 0.1 eV per atom above the lowest, with another gap and another ranking of the magnetic orders.", "The ground state's moments on uranium are the spins alone, without the orbital moments that spin–orbit coupling brings. The real moments on uranium, and their order, may be quite different, or they may vanish.", "r²SCAN puts the filled 5f levels of uranium too high and the empty ones too low, so the real gap may be much wider than r²SCAN's.", "r²SCAN can choose the wrong magnetic order, or give one to a crystal that really has none."], "values": {"filled_shells": {"Y 4d": {"electrons_per_atom": 1.7, "centre_eV": null, "lower_mark_eV": null, "upper_mark_eV": -2.3}, "U 6d": {"electrons_per_atom": 2.4, "centre_eV": null, "lower_mark_eV": null, "upper_mark_eV": -2.7}, "U 5f": {"electrons_per_atom": 2.9, "centre_eV": -0.73, "lower_mark_eV": -2.6, "upper_mark_eV": 0.0}, "S 3p": {"electrons_per_atom": 4.8, "centre_eV": -2.82, "lower_mark_eV": -3.9, "upper_mark_eV": -1.8}}, "shares_within_0.3_eV_of_the_valence_band_top_percent": {"U 5f": 88, "S 3p": 8, "Y 4d": 2, "the rest": 1}, "shares_within_0.3_eV_of_the_conduction_band_bottom_percent": {"U 5f": 77, "S 3p": 11, "Y 4d": 8, "U 6d": 1, "the rest": 3}, "shares_of_the_highest_filled_state_percent": {"U 5f": 89, "S 3p": 9, "Y 4d": 1, "the rest": 1}, "shares_of_the_lowest_empty_state_percent": {"U 5f": 77, "Y 4d": 12, "S 3p": 7, "U 6d": 1, "the rest": 3}}, "structure": {"cell": {"a": 7.991, "c": 19.887}, "sites": [["Na", "9d", 0.5, 0, 0.5], ["Y", "9e", 0.5, 0, 0], ["U", "3a", 0, 0, 0], ["S", "6c", 0, 0, 0.2574], ["S", "18h", 0.1648, 0.8352, 0.0742]], "relaxed_in": "r²SCAN", "starting_structure": "a calculated one from the Alexandria database"}, "ground_state": {"method": "r²SCAN", "program": "our DFT code", "energy_above_hull_meV_per_atom": 18, "magnetic_order": "antiferromagnetic"}, "notes_on_the_results": {"notes": ["Part of Y 4d lies far down, among the s bands, which pull its lower mark down to −12.4 eV, and can pull its centre too, which comes out at −4.10 eV, so neither is given as a value.", "Part of U 6d lies far down, among the s bands, which pull its lower mark down to −12.7 eV, and can pull its centre too, which comes out at −4.97 eV, so neither is given as a value.", "Energies are from the valence-band top, and states are counted down to −12 eV, or −17 for Y 4d, U 6d and S 3p. A shell may have gaps between its marks, so its centre is a mean and needn't be a level. Weight in a distant band can pull a mark far out, and the centre too."]}, "run_times": {"this_property": ["Our DFT code, r²SCAN single point with density of states (30 atoms, 75 k-points, 360-point k-mesh for the density of states, spin-polarised): 26 min on 16 vCPUs (Intel Xeon)."]}}